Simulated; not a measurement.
{"material": "amorphous NbYO₄ on 4H-SiC", "family": "amorphous insulators on GaN and silicon carbide", "design": {"channel": "4H-SiC", "host": "Y", "guest": "Nb", "share": 0.5, "nitrogen": 0}, "what": "one periodic stack of amorphous NbYO₄ and 4H-SiC(0001), with two interfaces", "formula": "Nb15Y15C120H24O72Si120", "method": "Quenched from the melt with the learned potential PET-MAD, and partly relaxed in r²SCAN with the channel's inner planes held. The barriers use this stack's line-up, HSE06 edges for the channel, and dielectric-dependent PBE0 edges for the vibrating glass. The channel is two mirrored halves, whose backs are capped with hydrogen and face each other across a gap.", "check_against_measurements": {"summary": "Barriers for holes were compared with 18 photoemission values from three groups, mostly of simple oxides on GaN. A change of insulator within one group's values was 0.63 eV off, against 1.03 eV for predicting no change, but among the metal oxides alone it was hardly better than predicting no change. Barriers for electrons failed the same check (1.6 eV off, no better than no change), and oxynitrides, the interface's own dipole and the other properties are unchecked.", "properties": {"barrier for holes": {"bar": "missed, with an error in a change of 0.63 eV, where 0.5 was allowed and predicting no change gives 1.03", "least_change_taken_as_resolved": "0.65 eV"}}, "failed": {"barrier for electrons": "an error in a change of 1.63 eV, against a bar of 0.50 and 1.60 for predicting no change"}}, "known_limit": "Against 12 measured cases on GaN and SiC, ten of this method's conduction edges were within about 0.8 eV, as often high as low. MgO's was about 3 eV too low, and that of an oxide of Al and Ti 1.5 eV too high. So a change in the barrier for electrons between insulators was no better than predicting none.", "caveats": ["By our own rule, a cell is partly crystallised if its cations' strongest Bragg peak is over half a perfect crystal's. Glassy ones have 0.15 to 0.4 of it, and some lie between.", "The hybrid's gaps of these glasses can miss those of real films by about 2 eV either way. Silica's is 9.9 eV against a measured 8.9 (Afanas'ev and Stesmans, 2000), and MgO's barriers on GaN are 2.3 eV for holes and 0.1 for electrons, against a measured 1.2 and 2.8 (Supardan and colleagues, 2019)."], "quench_ps": 13.8, "partly_crystallised": false, "strongest_bragg_peak_of_the_cations": 0.263, "barriers_ev": {"electrons": 0.0, "holes": 2.312}, "r2scan_gap_at_one_k_point_ev": 1.848, "largest_force_left_ev_angstrom": 0.092, "structure_from_learned_potential": {"lattice_angstrom": [[9.228, 5.328, 0.0], [-9.228, 5.328, 0.0], [0.0, 0.0, 44.679]], "sites_fractional": [["Si", 0.9981, 0.4977, 0.6138], ["Si", 0.1682, 0.8306, 0.6143], ["Si", 0.002, 0.9998, 0.6133], ["Si", 0.1654, 0.3316, 0.6126], ["Si", 0.3345, 0.668, 0.613], ["Si", 0.3338, 0.1707, 0.6124], ["Si", 0.4984, 0.4997, 0.6118], ["Si", 0.6651, 0.8322, 0.6121], ["Si", 0.5005, 0.004, 0.617], ["Si", 0.668, 0.3367, 0.6143], ["Si", 0.8305, 0.6621, 0.6138], ["Si", 0.8343, 0.1629, 0.6158], ["C", 0.1666, 0.6647, 0.5994], ["C", 0.3341, 0.0015, 0.6006], ["C", 0.1665, 0.1666, 0.5984], ["C", 0.3318, 0.5, 0.599], ["C", 0.4995, 0.837, 0.5999], ["C", 0.5017, 0.3346, 0.5989], ["C", 0.6663, 0.6658, 0.599], ["C", 0.8338, 0.9989, 0.5997], ["C", 0.6684, 0.1676, 0.6019], ["C", 0.8331, 0.499, 0.5991], ["C", 0.9997, 0.8306, 0.6007], ["C", 0.9978, 0.33, 0.6002], ["Si", 0.1666, 0.6663, 0.5572], ["Si", 0.3338, 0.0001, 0.5577], ["Si", 0.1665, 0.1665, 0.5566], ["Si", 0.3328, 0.5, 0.5567], ["Si", 0.4996, 0.8346, 0.5574], ["Si", 0.5006, 0.3335, 0.5568], ["Si", 0.6668, 0.6665, 0.5568], ["Si", 0.8334, 0.0003, 0.5573], ["Si", 0.667, 0.1666, 0.5582], ["Si", 0.8332, 0.4997, 0.5571], ["Si", 0.9999, 0.8326, 0.5576], ["Si", 0.999, 0.3323, 0.5574], ["C", 0.1667, 0.5, 0.543], ["C", 0.3333, 0.8333, 0.543], ["C", 0.1667, 1.0, 0.543], ["C", 0.3333, 0.3333, 0.543], ["C", 0.5, 0.6667, 0.543], ["C", 0.5, 0.1667, 0.543], ["C", 0.6667, 0.5, 0.543], ["C", 0.8333, 0.8333, 0.543], ["C", 0.6667, 1.0, 0.543], ["C", 0.8333, 0.3333, 0.543], ["C", 0.0, 0.6667, 0.543], ["C", 0.0, 0.1667, 0.543], ["Si", 0.1667, 0.5, 0.5006], ["Si", 0.3333, 0.8333, 0.5006], ["Si", 0.1667, 1.0, 0.5006], ["Si", 0.3333, 0.3333, 0.5006], ["Si", 0.5, 0.6667, 0.5006], ["Si", 0.5, 0.1667, 0.5006], ["Si", 0.6667, 0.5, 0.5006], ["Si", 0.8333, 0.8333, 0.5006], ["Si", 0.6667, 1.0, 0.5006], ["Si", 0.8333, 0.3333, 0.5006], ["Si", 0.0, 0.6667, 0.5006], ["Si", 0.0, 0.1667, 0.5006], ["C", 0.1667, 0.6667, 0.4865], ["C", 0.3333, 0.0, 0.4865], ["C", 0.1667, 0.1667, 0.4865], ["C", 0.3333, 0.5, 0.4865], ["C", 0.5, 0.8333, 0.4865], ["C", 0.5, 0.3333, 0.4865], ["C", 0.6667, 0.6667, 0.4865], ["C", 0.8333, 0.0, 0.4865], ["C", 0.6667, 0.1667, 0.4865], ["C", 0.8333, 0.5, 0.4865], ["C", 0.0, 0.8333, 0.4865], ["C", 0.0, 0.3333, 0.4865], ["Si", 0.1667, 0.6667, 0.4443], ["Si", 0.3333, 0.0, 0.4443], ["Si", 0.1667, 0.1667, 0.4443], ["Si", 0.3333, 0.5, 0.4443], ["Si", 0.5, 0.8333, 0.4443], ["Si", 0.5, 0.3333, 0.4443], ["Si", 0.6667, 0.6667, 0.4443], ["Si", 0.8333, 0.0, 0.4443], ["Si", 0.6667, 0.1667, 0.4443], ["Si", 0.8333, 0.5, 0.4443], ["Si", 0.0, 0.8333, 0.4443], ["Si", 0.0, 0.3333, 0.4443], ["C", 1.0, 0.5, 0.4303], ["C", 0.1667, 0.8333, 0.4303], ["C", 0.0, 0.0, 0.4303], ["C", 0.1667, 0.3333, 0.4303], ["C", 0.3333, 0.6667, 0.4303], ["C", 0.3333, 0.1667, 0.4303], ["C", 0.5, 0.5, 0.4303], ["C", 0.6667, 0.8333, 0.4303], ["C", 0.5, 1.0, 0.4303], ["C", 0.6667, 0.3333, 0.4303], ["C", 0.8333, 0.6667, 0.4303], ["C", 0.8333, 0.1667, 0.4303], ["Si", 1.0, 0.5, 0.3879], ["Si", 0.1667, 0.8333, 0.3879], ["Si", 0.0, 0.0, 0.3879], ["Si", 0.1667, 0.3333, 0.3879], ["Si", 0.3333, 0.6667, 0.3879], ["Si", 0.3333, 0.1667, 0.3879], ["Si", 0.5, 0.5, 0.3879], ["Si", 0.6667, 0.8333, 0.3879], ["Si", 0.5, 1.0, 0.3879], ["Si", 0.6667, 0.3333, 0.3879], ["Si", 0.8333, 0.6667, 0.3879], ["Si", 0.8333, 0.1667, 0.3879], ["C", 0.1667, 0.6667, 0.3738], ["C", 0.3333, 0.0, 0.3738], ["C", 0.1667, 0.1667, 0.3738], ["C", 0.3333, 0.5, 0.3738], ["C", 0.5, 0.8333, 0.3738], ["C", 0.5, 0.3333, 0.3738], ["C", 0.6667, 0.6667, 0.3738], ["C", 0.8333, 0.0, 0.3738], ["C", 0.6667, 0.1667, 0.3738], ["C", 0.8333, 0.5, 0.3738], ["C", 0.0, 0.8333, 0.3738], ["C", 0.0, 0.3333, 0.3738], ["H", 0.1667, 0.6667, 0.3499], ["H", 0.3333, 0.0, 0.3499], ["H", 0.1667, 0.1667, 0.3499], ["H", 0.3333, 0.5, 0.3499], ["H", 0.5, 0.8333, 0.3499], ["H", 0.5, 0.3333, 0.3499], ["H", 0.6667, 0.6667, 0.3499], ["H", 0.8333, 0.0, 0.3499], ["H", 0.6667, 0.1667, 0.3499], ["H", 0.8333, 0.5, 0.3499], ["H", 0.0, 0.8333, 0.3499], ["H", 0.0, 0.3333, 0.3499], ["Si", 0.0043, 0.507, 0.0018], ["Si", 0.1694, 0.8363, 0.0022], ["Si", 0.9981, 1.0, 0.9984], ["Si", 0.1661, 0.3307, 0.9992], ["Si", 0.3304, 0.6669, 0.0003], ["Si", 0.3306, 0.1685, 0.9992], ["Si", 0.5007, 0.503, 0.0], ["Si", 0.6636, 0.8369, 0.9971], ["Si", 0.4997, 0.0039, 0.9987], ["Si", 0.6722, 0.3374, 0.9994], ["Si", 0.8319, 0.6686, 0.9984], ["Si", 0.8349, 0.1752, 0.9989], ["C", 0.1686, 0.6695, 0.0158], ["C", 0.335, 0.005, 0.014], ["C", 0.1643, 0.1657, 0.0142], ["C", 0.3326, 0.4999, 0.0135], ["C", 0.4984, 0.8349, 0.0131], ["C", 0.5026, 0.3358, 0.0128], ["C", 0.6667, 0.6714, 0.013], ["C", 0.8312, 0.0036, 0.012], ["C", 0.6676, 0.1702, 0.0137], ["C", 0.8347, 0.5039, 0.014], ["C", 0.9987, 0.8336, 0.0135], ["C", 0.0022, 0.3371, 0.0136], ["Si", 0.1672, 0.667, 0.0572], ["Si", 0.3339, 0.0013, 0.0562], ["Si", 0.166, 0.1661, 0.0561], ["Si", 0.3332, 0.4998, 0.0561], ["Si", 0.5001, 0.8337, 0.0557], ["Si", 0.5006, 0.3336, 0.0558], ["Si", 0.6668, 0.6681, 0.0557], ["Si", 0.8326, 0.0006, 0.0553], ["Si", 0.6668, 0.1673, 0.056], ["Si", 0.8333, 0.5008, 0.0563], ["Si", 0.9993, 0.8333, 0.056], ["Si", 0.0003, 0.3334, 0.0561], ["C", 0.1667, 0.5, 0.0703], ["C", 0.3333, 0.8333, 0.0703], ["C", 0.1667, 1.0, 0.0703], ["C", 0.3333, 0.3333, 0.0703], ["C", 0.5, 0.6667, 0.0703], ["C", 0.5, 0.1667, 0.0703], ["C", 0.6667, 0.5, 0.0703], ["C", 0.8333, 0.8333, 0.0703], ["C", 0.6667, 1.0, 0.0703], ["C", 0.8333, 0.3333, 0.0703], ["C", 0.0, 0.6667, 0.0703], ["C", 0.0, 0.1667, 0.0703], ["Si", 0.1667, 0.5, 0.1127], ["Si", 0.3333, 0.8333, 0.1127], ["Si", 0.1667, 1.0, 0.1127], ["Si", 0.3333, 0.3333, 0.1127], ["Si", 0.5, 0.6667, 0.1127], ["Si", 0.5, 0.1667, 0.1127], ["Si", 0.6667, 0.5, 0.1127], ["Si", 0.8333, 0.8333, 0.1127], ["Si", 0.6667, 1.0, 0.1127], ["Si", 0.8333, 0.3333, 0.1127], ["Si", 0.0, 0.6667, 0.1127], ["Si", 0.0, 0.1667, 0.1127], ["C", 0.1667, 0.6667, 0.1268], ["C", 0.3333, 0.0, 0.1268], ["C", 0.1667, 0.1667, 0.1268], ["C", 0.3333, 0.5, 0.1268], ["C", 0.5, 0.8333, 0.1268], ["C", 0.5, 0.3333, 0.1268], ["C", 0.6667, 0.6667, 0.1268], ["C", 0.8333, 0.0, 0.1268], ["C", 0.6667, 0.1667, 0.1268], ["C", 0.8333, 0.5, 0.1268], ["C", 0.0, 0.8333, 0.1268], ["C", 0.0, 0.3333, 0.1268], ["Si", 0.1667, 0.6667, 0.1691], ["Si", 0.3333, 0.0, 0.1691], ["Si", 0.1667, 0.1667, 0.1691], ["Si", 0.3333, 0.5, 0.1691], ["Si", 0.5, 0.8333, 0.1691], ["Si", 0.5, 0.3333, 0.1691], ["Si", 0.6667, 0.6667, 0.1691], ["Si", 0.8333, 0.0, 0.1691], ["Si", 0.6667, 0.1667, 0.1691], ["Si", 0.8333, 0.5, 0.1691], ["Si", 0.0, 0.8333, 0.1691], ["Si", 0.0, 0.3333, 0.1691], ["C", 1.0, 0.5, 0.183], ["C", 0.1667, 0.8333, 0.183], ["C", 0.0, 0.0, 0.183], ["C", 0.1667, 0.3333, 0.183], ["C", 0.3333, 0.6667, 0.183], ["C", 0.3333, 0.1667, 0.183], ["C", 0.5, 0.5, 0.183], ["C", 0.6667, 0.8333, 0.183], ["C", 0.5, 1.0, 0.183], ["C", 0.6667, 0.3333, 0.183], ["C", 0.8333, 0.6667, 0.183], ["C", 0.8333, 0.1667, 0.183], ["Si", 1.0, 0.5, 0.2254], ["Si", 0.1667, 0.8333, 0.2254], ["Si", 0.0, 0.0, 0.2254], ["Si", 0.1667, 0.3333, 0.2254], ["Si", 0.3333, 0.6667, 0.2254], ["Si", 0.3333, 0.1667, 0.2254], ["Si", 0.5, 0.5, 0.2254], ["Si", 0.6667, 0.8333, 0.2254], ["Si", 0.5, 1.0, 0.2254], ["Si", 0.6667, 0.3333, 0.2254], ["Si", 0.8333, 0.6667, 0.2254], ["Si", 0.8333, 0.1667, 0.2254], ["C", 0.1667, 0.6667, 0.2395], ["C", 0.3333, 0.0, 0.2395], ["C", 0.1667, 0.1667, 0.2395], ["C", 0.3333, 0.5, 0.2395], ["C", 0.5, 0.8333, 0.2395], ["C", 0.5, 0.3333, 0.2395], ["C", 0.6667, 0.6667, 0.2395], ["C", 0.8333, 0.0, 0.2395], ["C", 0.6667, 0.1667, 0.2395], ["C", 0.8333, 0.5, 0.2395], ["C", 0.0, 0.8333, 0.2395], ["C", 0.0, 0.3333, 0.2395], ["H", 0.1667, 0.6667, 0.2635], ["H", 0.3333, 0.0, 0.2635], ["H", 0.1667, 0.1667, 0.2635], ["H", 0.3333, 0.5, 0.2635], ["H", 0.5, 0.8333, 0.2635], ["H", 0.5, 0.3333, 0.2635], ["H", 0.6667, 0.6667, 0.2635], ["H", 0.8333, 0.0, 0.2635], ["H", 0.6667, 0.1667, 0.2635], ["H", 0.8333, 0.5, 0.2635], ["H", 0.0, 0.8333, 0.2635], ["H", 0.0, 0.3333, 0.2635], ["O", 0.8759, 0.3589, 0.7698], ["O", 0.5019, 0.5045, 0.9628], ["O", 0.6572, 0.6384, 0.9129], ["O", 0.5005, 0.017, 0.654], ["Y", 0.1506, 0.6285, 0.6807], ["O", 0.3748, 0.5799, 0.8317], ["O", 0.4023, 0.9478, 0.8264], ["Nb", 0.3286, 0.3452, 0.6778], ["O", 0.1233, 0.4606, 0.8027], ["O", 0.0407, 0.9045, 0.7469], ["Y", 0.8927, 0.8436, 0.9261], ["O", 0.6471, 0.6441, 0.6948], ["O", 0.9183, 0.6344, 0.7686], ["O", 0.1692, 0.3233, 0.6496], ["O", 0.7372, 0.3467, 0.7084], ["O", 0.4927, 0.3615, 0.6984], ["O", 0.0415, 0.9222, 0.8113], ["Nb", 0.5135, 0.6959, 0.6781], ["O", 0.5732, 0.9988, 0.8781], ["O", 0.9321, 0.8041, 0.8639], ["O", 0.0979, 0.5677, 0.7309], ["Y", 0.4612, 0.0353, 0.7659], ["O", 0.7664, 0.9323, 0.8991], ["O", 0.9381, 0.1428, 0.8555], ["O", 0.8353, 0.2008, 0.9619], ["O", 0.6658, 0.537, 0.7474], ["O", 0.6679, 0.3538, 0.6511], ["O", 0.063, 0.7697, 0.9157], ["O", 0.6987, 0.3565, 0.9617], ["O", 0.6042, 0.2806, 0.7643], ["Nb", 0.7501, 0.9999, 0.8604], ["O", 0.5298, 0.8332, 0.7032], ["O", 0.1767, 0.8199, 0.7077], ["O", 0.1262, 0.1232, 0.9068], ["O", 0.1804, 0.8246, 0.6506], ["Nb", 0.1049, 0.0462, 0.7783], ["O", 0.8715, 0.5284, 0.8324], ["O", 0.1988, 0.2154, 0.8214], ["O", 0.8092, 0.6374, 0.6503], ["Y", 0.3145, 0.0156, 0.681], ["Y", 0.0666, 0.3583, 0.7506], ["O", 0.2895, 0.0323, 0.8739], ["Y", 0.9765, 0.6302, 0.8747], ["O", 0.3364, 0.5111, 0.6958], ["O", 0.347, 0.7859, 0.9115], ["O", 0.6482, 0.8187, 0.6486], ["O", 0.3102, 0.4403, 0.9121], ["O", 0.4747, 0.3253, 0.9174], ["Nb", 0.7743, 0.4346, 0.7474], ["O", 0.1654, 0.3167, 0.9627], ["O", 0.505, 0.8438, 0.7873], ["O", 0.6883, 0.0514, 0.7519], ["Nb", 0.1742, 0.7025, 0.9352], ["O", 0.7347, 0.1035, 0.8164], ["O", 0.1843, 0.178, 0.6983], ["O", 0.4654, 0.0592, 0.7176], ["O", 0.2432, 0.8165, 0.7719], ["Y", 0.6623, 0.0864, 0.6991], ["O", 0.6529, 0.8374, 0.9597], ["Y", 0.6593, 0.0247, 0.9306], ["O", 0.8398, 0.1467, 0.6532], ["O", 0.4872, 0.4975, 0.6487], ["Nb", 0.6363, 0.4769, 0.9329], ["O", 0.846, 0.9742, 0.7037], ["O", 0.1847, 0.8269, 0.9662], ["O", 0.314, 0.6575, 0.9634], ["Nb", 0.0944, 0.7352, 0.7448], ["Nb", 0.3094, 0.4127, 0.8093], ["O", 0.9875, 0.9868, 0.9625], ["Y", 0.459, 0.6502, 0.9283], ["O", 0.337, 0.1899, 0.6491], ["Nb", 0.7011, 0.9579, 0.7862], ["Y", 0.9003, 0.3473, 0.8175], ["Y", 0.0983, 0.0499, 0.8581], ["Nb", 0.8776, 0.3773, 0.9325], ["O", 0.7718, 0.828, 0.7768], ["O", 0.8097, 0.23, 0.9062], ["O", 0.8743, 0.6155, 0.7087], ["Y", 0.4502, 0.3591, 0.7527], ["O", 0.9955, 0.497, 0.6499], ["O", 0.7948, 0.4777, 0.9105], ["O", 0.8164, 0.6598, 0.9617], ["O", 0.9969, 0.1353, 0.7715], ["O", 0.5093, 0.0123, 0.9628], ["Nb", 0.3655, 0.9193, 0.8663], ["Y", 0.8058, 0.7704, 0.7314], ["O", 0.0092, 0.0129, 0.6496], ["O", 0.7219, 0.8566, 0.8334], ["Y", 0.8319, 0.72, 0.8177], ["O", 0.9827, 0.2704, 0.7054], ["O", 0.2816, 0.4079, 0.7654], ["Y", 0.2849, 0.7031, 0.8121], ["O", 0.2036, 0.7281, 0.8566], ["O", 0.4853, 0.4312, 0.8007], ["O", 0.0153, 0.5213, 0.9649], ["Nb", 0.261, 0.2663, 0.9311], ["O", 0.3433, 0.6703, 0.6504], ["Nb", 0.7108, 0.4991, 0.6821], ["O", 0.3193, 0.1751, 0.963], ["O", 0.0538, 0.5145, 0.9114], ["O", 0.3023, 0.1275, 0.7681], ["Nb", 0.9798, 0.1246, 0.6816]]}, "structure_after_r2scan": {"lattice_angstrom": [[9.228, 5.328, 0.0], [-9.228, 5.328, 0.0], [0.0, 0.0, 44.679]], "sites_fractional": [["Si", 0.9975, 0.4967, 0.6137], ["Si", 0.1679, 0.8298, 0.6144], ["Si", 0.0014, 0.9985, 0.613], ["Si", 0.1649, 0.3307, 0.6127], ["Si", 0.3346, 0.6671, 0.6131], ["Si", 0.3329, 0.1691, 0.6126], ["Si", 0.4982, 0.4986, 0.6117], ["Si", 0.6649, 0.8308, 0.612], ["Si", 0.5016, 0.003, 0.6164], ["Si", 0.6677, 0.3356, 0.614], ["Si", 0.8302, 0.6612, 0.6136], ["Si", 0.8341, 0.1619, 0.6156], ["C", 0.1666, 0.664, 0.5996], ["C", 0.334, 0.0006, 0.6007], ["C", 0.1662, 0.1657, 0.5985], ["C", 0.3317, 0.4991, 0.5991], ["C", 0.4996, 0.8358, 0.5998], ["C", 0.5009, 0.3332, 0.599], ["C", 0.666, 0.6648, 0.5989], ["C", 0.8331, 0.9976, 0.5997], ["C", 0.6688, 0.1671, 0.6016], ["C", 0.833, 0.4984, 0.599], ["C", 0.9995, 0.8298, 0.6007], ["C", 0.9978, 0.3295, 0.6002], ["Si", 0.1667, 0.6661, 0.5573], ["Si", 0.3337, 1.0, 0.5577], ["Si", 0.1665, 0.1664, 0.5567], ["Si", 0.3326, 0.4998, 0.5568], ["Si", 0.4995, 0.8343, 0.5573], ["Si", 0.5004, 0.3332, 0.5568], ["Si", 0.6667, 0.6662, 0.5568], ["Si", 0.8333, 0.9999, 0.5572], ["Si", 0.6672, 0.1667, 0.5581], ["Si", 0.8331, 0.4996, 0.5571], ["Si", 0.9998, 0.8323, 0.5576], ["Si", 0.9991, 0.3322, 0.5575], ["C", 0.1667, 0.5, 0.543], ["C", 0.3333, 0.8333, 0.543], ["C", 0.1667, 1.0, 0.543], ["C", 0.3333, 0.3333, 0.543], ["C", 0.5, 0.6667, 0.543], ["C", 0.5, 0.1667, 0.543], ["C", 0.6667, 0.5, 0.543], ["C", 0.8333, 0.8333, 0.543], ["C", 0.6667, 1.0, 0.543], ["C", 0.8333, 0.3333, 0.543], ["C", 0.0, 0.6667, 0.543], ["C", 0.0, 0.1667, 0.543], ["Si", 0.1667, 0.5, 0.5006], ["Si", 0.3333, 0.8333, 0.5006], ["Si", 0.1667, 1.0, 0.5006], ["Si", 0.3333, 0.3333, 0.5006], ["Si", 0.5, 0.6667, 0.5006], ["Si", 0.5, 0.1667, 0.5006], ["Si", 0.6667, 0.5, 0.5006], ["Si", 0.8333, 0.8333, 0.5006], ["Si", 0.6667, 1.0, 0.5006], ["Si", 0.8333, 0.3333, 0.5006], ["Si", 0.0, 0.6667, 0.5006], ["Si", 0.0, 0.1667, 0.5006], ["C", 0.1667, 0.6667, 0.4865], ["C", 0.3333, 0.0, 0.4865], ["C", 0.1667, 0.1667, 0.4865], ["C", 0.3333, 0.5, 0.4865], ["C", 0.5, 0.8333, 0.4865], ["C", 0.5, 0.3333, 0.4865], ["C", 0.6667, 0.6667, 0.4865], ["C", 0.8333, 0.0, 0.4865], ["C", 0.6667, 0.1667, 0.4865], ["C", 0.8333, 0.5, 0.4865], ["C", 0.0, 0.8333, 0.4865], ["C", 0.0, 0.3333, 0.4865], ["Si", 0.1667, 0.6667, 0.4443], ["Si", 0.3333, 0.0, 0.4443], ["Si", 0.1667, 0.1667, 0.4443], ["Si", 0.3333, 0.5, 0.4443], ["Si", 0.5, 0.8333, 0.4443], ["Si", 0.5, 0.3333, 0.4443], ["Si", 0.6667, 0.6667, 0.4443], ["Si", 0.8333, 0.0, 0.4443], ["Si", 0.6667, 0.1667, 0.4443], ["Si", 0.8333, 0.5, 0.4443], ["Si", 0.0, 0.8333, 0.4443], ["Si", 0.0, 0.3333, 0.4443], ["C", 1.0, 0.5, 0.4303], ["C", 0.1667, 0.8333, 0.4303], ["C", 0.0, 0.0, 0.4303], ["C", 0.1667, 0.3333, 0.4303], ["C", 0.3333, 0.6667, 0.4303], ["C", 0.3333, 0.1667, 0.4303], ["C", 0.5, 0.5, 0.4303], ["C", 0.6667, 0.8333, 0.4303], ["C", 0.5, 1.0, 0.4303], ["C", 0.6667, 0.3333, 0.4303], ["C", 0.8333, 0.6667, 0.4303], ["C", 0.8333, 0.1667, 0.4303], ["Si", 1.0, 0.5, 0.3879], ["Si", 0.1667, 0.8333, 0.3879], ["Si", 0.0, 0.0, 0.3879], ["Si", 0.1667, 0.3333, 0.3879], ["Si", 0.3333, 0.6667, 0.3879], ["Si", 0.3333, 0.1667, 0.3879], ["Si", 0.5, 0.5, 0.3879], ["Si", 0.6667, 0.8333, 0.3879], ["Si", 0.5, 1.0, 0.3879], ["Si", 0.6667, 0.3333, 0.3879], ["Si", 0.8333, 0.6667, 0.3879], ["Si", 0.8333, 0.1667, 0.3879], ["C", 0.1667, 0.6667, 0.3738], ["C", 0.3333, 0.0, 0.3738], ["C", 0.1667, 0.1667, 0.3738], ["C", 0.3333, 0.5, 0.3738], ["C", 0.5, 0.8333, 0.3738], ["C", 0.5, 0.3333, 0.3738], ["C", 0.6667, 0.6667, 0.3738], ["C", 0.8333, 0.0, 0.3738], ["C", 0.6667, 0.1667, 0.3738], ["C", 0.8333, 0.5, 0.3738], ["C", 0.0, 0.8333, 0.3738], ["C", 0.0, 0.3333, 0.3738], ["H", 0.1667, 0.6667, 0.3499], ["H", 0.3333, 0.0, 0.3499], ["H", 0.1667, 0.1667, 0.3499], ["H", 0.3333, 0.5, 0.3499], ["H", 0.5, 0.8333, 0.3499], ["H", 0.5, 0.3333, 0.3499], ["H", 0.6667, 0.6667, 0.3499], ["H", 0.8333, 0.0, 0.3499], ["H", 0.6667, 0.1667, 0.3499], ["H", 0.8333, 0.5, 0.3499], ["H", 0.0, 0.8333, 0.3499], ["H", 0.0, 0.3333, 0.3499], ["Si", 0.0033, 0.5055, 0.0021], ["Si", 0.1688, 0.8347, 0.0021], ["Si", 0.998, 0.9985, 0.9985], ["Si", 0.1656, 0.3292, 0.9994], ["Si", 0.33, 0.6652, 0.0006], ["Si", 0.3304, 0.1671, 0.9993], ["Si", 0.5003, 0.5013, 0.0004], ["Si", 0.6638, 0.8348, 0.9975], ["Si", 0.4999, 0.0019, 0.9986], ["Si", 0.6712, 0.3356, 0.9998], ["Si", 0.8312, 0.6664, 0.9989], ["Si", 0.8347, 0.1735, 0.9994], ["C", 0.168, 0.6683, 0.0158], ["C", 0.335, 0.0034, 0.0138], ["C", 0.164, 0.1644, 0.0142], ["C", 0.3322, 0.4985, 0.0135], ["C", 0.4983, 0.8333, 0.0131], ["C", 0.5019, 0.3342, 0.0129], ["C", 0.6664, 0.6697, 0.0132], ["C", 0.8314, 0.0024, 0.0121], ["C", 0.6669, 0.1685, 0.0137], ["C", 0.834, 0.5021, 0.0142], ["C", 0.9986, 0.8323, 0.0134], ["C", 0.0022, 0.3361, 0.0137], ["Si", 0.1671, 0.6668, 0.0572], ["Si", 0.3339, 0.001, 0.0561], ["Si", 0.1659, 0.1658, 0.0561], ["Si", 0.3331, 0.4995, 0.0561], ["Si", 0.5, 0.8333, 0.0557], ["Si", 0.5005, 0.3332, 0.0559], ["Si", 0.6667, 0.6677, 0.0558], ["Si", 0.8326, 0.0003, 0.0554], ["Si", 0.6665, 0.1669, 0.056], ["Si", 0.8332, 0.5005, 0.0564], ["Si", 0.9993, 0.833, 0.056], ["Si", 0.0004, 0.3333, 0.0562], ["C", 0.1667, 0.5, 0.0703], ["C", 0.3333, 0.8333, 0.0703], ["C", 0.1667, 1.0, 0.0703], ["C", 0.3333, 0.3333, 0.0703], ["C", 0.5, 0.6667, 0.0703], ["C", 0.5, 0.1667, 0.0703], ["C", 0.6667, 0.5, 0.0703], ["C", 0.8333, 0.8333, 0.0703], ["C", 0.6667, 1.0, 0.0703], ["C", 0.8333, 0.3333, 0.0703], ["C", 0.0, 0.6667, 0.0703], ["C", 0.0, 0.1667, 0.0703], ["Si", 0.1667, 0.5, 0.1127], ["Si", 0.3333, 0.8333, 0.1127], ["Si", 0.1667, 1.0, 0.1127], ["Si", 0.3333, 0.3333, 0.1127], ["Si", 0.5, 0.6667, 0.1127], ["Si", 0.5, 0.1667, 0.1127], ["Si", 0.6667, 0.5, 0.1127], ["Si", 0.8333, 0.8333, 0.1127], ["Si", 0.6667, 1.0, 0.1127], ["Si", 0.8333, 0.3333, 0.1127], ["Si", 0.0, 0.6667, 0.1127], ["Si", 0.0, 0.1667, 0.1127], ["C", 0.1667, 0.6667, 0.1268], ["C", 0.3333, 0.0, 0.1268], ["C", 0.1667, 0.1667, 0.1268], ["C", 0.3333, 0.5, 0.1268], ["C", 0.5, 0.8333, 0.1268], ["C", 0.5, 0.3333, 0.1268], ["C", 0.6667, 0.6667, 0.1268], ["C", 0.8333, 0.0, 0.1268], ["C", 0.6667, 0.1667, 0.1268], ["C", 0.8333, 0.5, 0.1268], ["C", 0.0, 0.8333, 0.1268], ["C", 0.0, 0.3333, 0.1268], ["Si", 0.1667, 0.6667, 0.1691], ["Si", 0.3333, 0.0, 0.1691], ["Si", 0.1667, 0.1667, 0.1691], ["Si", 0.3333, 0.5, 0.1691], ["Si", 0.5, 0.8333, 0.1691], ["Si", 0.5, 0.3333, 0.1691], ["Si", 0.6667, 0.6667, 0.1691], ["Si", 0.8333, 0.0, 0.1691], ["Si", 0.6667, 0.1667, 0.1691], ["Si", 0.8333, 0.5, 0.1691], ["Si", 0.0, 0.8333, 0.1691], ["Si", 0.0, 0.3333, 0.1691], ["C", 1.0, 0.5, 0.183], ["C", 0.1667, 0.8333, 0.183], ["C", 0.0, 0.0, 0.183], ["C", 0.1667, 0.3333, 0.183], ["C", 0.3333, 0.6667, 0.183], ["C", 0.3333, 0.1667, 0.183], ["C", 0.5, 0.5, 0.183], ["C", 0.6667, 0.8333, 0.183], ["C", 0.5, 1.0, 0.183], ["C", 0.6667, 0.3333, 0.183], ["C", 0.8333, 0.6667, 0.183], ["C", 0.8333, 0.1667, 0.183], ["Si", 1.0, 0.5, 0.2254], ["Si", 0.1667, 0.8333, 0.2254], ["Si", 0.0, 0.0, 0.2254], ["Si", 0.1667, 0.3333, 0.2254], ["Si", 0.3333, 0.6667, 0.2254], ["Si", 0.3333, 0.1667, 0.2254], ["Si", 0.5, 0.5, 0.2254], ["Si", 0.6667, 0.8333, 0.2254], ["Si", 0.5, 1.0, 0.2254], ["Si", 0.6667, 0.3333, 0.2254], ["Si", 0.8333, 0.6667, 0.2254], ["Si", 0.8333, 0.1667, 0.2254], ["C", 0.1667, 0.6667, 0.2395], ["C", 0.3333, 0.0, 0.2395], ["C", 0.1667, 0.1667, 0.2395], ["C", 0.3333, 0.5, 0.2395], ["C", 0.5, 0.8333, 0.2395], ["C", 0.5, 0.3333, 0.2395], ["C", 0.6667, 0.6667, 0.2395], ["C", 0.8333, 0.0, 0.2395], ["C", 0.6667, 0.1667, 0.2395], ["C", 0.8333, 0.5, 0.2395], ["C", 0.0, 0.8333, 0.2395], ["C", 0.0, 0.3333, 0.2395], ["H", 0.1667, 0.6667, 0.2635], ["H", 0.3333, 0.0, 0.2635], ["H", 0.1667, 0.1667, 0.2635], ["H", 0.3333, 0.5, 0.2635], ["H", 0.5, 0.8333, 0.2635], ["H", 0.5, 0.3333, 0.2635], ["H", 0.6667, 0.6667, 0.2635], ["H", 0.8333, 0.0, 0.2635], ["H", 0.6667, 0.1667, 0.2635], ["H", 0.8333, 0.5, 0.2635], ["H", 0.0, 0.8333, 0.2635], ["H", 0.0, 0.3333, 0.2635], ["O", 0.8813, 0.3549, 0.7695], ["O", 0.5016, 0.5012, 0.9631], ["O", 0.6555, 0.6345, 0.9133], ["O", 0.5039, 0.0155, 0.6534], ["Y", 0.1484, 0.6294, 0.6801], ["O", 0.3756, 0.5662, 0.8312], ["O", 0.411, 0.9276, 0.8291], ["Nb", 0.3296, 0.3449, 0.6775], ["O", 0.1275, 0.4485, 0.8018], ["O", 0.0448, 0.8985, 0.7476], ["Y", 0.8925, 0.8368, 0.9273], ["O", 0.6467, 0.6401, 0.6951], ["O", 0.922, 0.6302, 0.7677], ["O", 0.1684, 0.3226, 0.6498], ["O", 0.7397, 0.3444, 0.7079], ["O", 0.4915, 0.3548, 0.6982], ["O", 0.0438, 0.9142, 0.811], ["Nb", 0.515, 0.6958, 0.6781], ["O", 0.5751, 0.9867, 0.8797], ["O", 0.9335, 0.7937, 0.863], ["O", 0.0989, 0.5634, 0.7305], ["Y", 0.4677, 0.0293, 0.7646], ["O", 0.7778, 0.9321, 0.8986], ["O", 0.9393, 0.1379, 0.8548], ["O", 0.836, 0.1985, 0.9622], ["O", 0.6694, 0.5301, 0.7469], ["O", 0.6681, 0.3515, 0.6509], ["O", 0.061, 0.7618, 0.9155], ["O", 0.6963, 0.3532, 0.962], ["O", 0.6097, 0.2743, 0.7639], ["Nb", 0.7517, 0.9942, 0.8605], ["O", 0.5326, 0.833, 0.7032], ["O", 0.1889, 0.8227, 0.7087], ["O", 0.1298, 0.1188, 0.9063], ["O", 0.1802, 0.8242, 0.6508], ["Nb", 0.11, 0.0431, 0.7789], ["O", 0.8762, 0.5184, 0.8321], ["O", 0.1988, 0.2011, 0.8204], ["O", 0.81, 0.6374, 0.6503], ["Y", 0.3268, 0.0144, 0.6803], ["Y", 0.0678, 0.3506, 0.7495], ["O", 0.2886, 0.0187, 0.8731], ["Y", 0.975, 0.6185, 0.8748], ["O", 0.339, 0.5109, 0.6959], ["O", 0.3432, 0.7763, 0.9114], ["O", 0.6484, 0.8165, 0.6485], ["O", 0.31, 0.4358, 0.9126], ["O", 0.4739, 0.3226, 0.9176], ["Nb", 0.7789, 0.4302, 0.747], ["O", 0.1629, 0.3133, 0.9628], ["O", 0.5058, 0.833, 0.7865], ["O", 0.6932, 0.0442, 0.7522], ["Nb", 0.1706, 0.6953, 0.9359], ["O", 0.7334, 0.0944, 0.8164], ["O", 0.1804, 0.1859, 0.6994], ["O", 0.4764, 0.0618, 0.7172], ["O", 0.2475, 0.8104, 0.7729], ["Y", 0.6772, 0.0926, 0.6991], ["O", 0.655, 0.8341, 0.9599], ["Y", 0.665, 0.0208, 0.9314], ["O", 0.8399, 0.1448, 0.6529], ["O", 0.4873, 0.4957, 0.6488], ["Nb", 0.6351, 0.4726, 0.9335], ["O", 0.8519, 0.9652, 0.7029], ["O", 0.183, 0.8239, 0.9659], ["O", 0.3129, 0.6544, 0.9636], ["Nb", 0.1017, 0.7333, 0.7452], ["Nb", 0.3084, 0.4008, 0.8083], ["O", 0.988, 0.9847, 0.9625], ["Y", 0.4582, 0.6454, 0.929], ["O", 0.3342, 0.1859, 0.6495], ["Nb", 0.7016, 0.9477, 0.7865], ["Y", 0.9038, 0.3371, 0.8172], ["Y", 0.0988, 0.0394, 0.8584], ["Nb", 0.8757, 0.3716, 0.933], ["O", 0.7723, 0.8182, 0.7769], ["O", 0.8086, 0.2267, 0.9061], ["O", 0.8785, 0.6127, 0.7075], ["Y", 0.4531, 0.3498, 0.7518], ["O", 0.9939, 0.495, 0.6498], ["O", 0.7943, 0.4739, 0.9108], ["O", 0.8154, 0.6556, 0.9621], ["O", 0.9988, 0.1283, 0.7714], ["O", 0.5115, 0.008, 0.9626], ["Nb", 0.3639, 0.9027, 0.8684], ["Y", 0.8109, 0.7656, 0.7314], ["O", 0.0088, 0.0111, 0.6494], ["O", 0.7249, 0.8507, 0.8334], ["Y", 0.8346, 0.7129, 0.8178], ["O", 0.9572, 0.2517, 0.7062], ["O", 0.2814, 0.394, 0.7642], ["Y", 0.288, 0.6939, 0.8128], ["O", 0.2015, 0.7128, 0.8571], ["O", 0.4845, 0.4199, 0.7997], ["O", 0.0134, 0.5202, 0.965], ["Nb", 0.2592, 0.2617, 0.9316], ["O", 0.3431, 0.6693, 0.6506], ["Nb", 0.712, 0.4973, 0.6815], ["O", 0.3197, 0.1733, 0.9631], ["O", 0.0524, 0.507, 0.9118], ["O", 0.3066, 0.119, 0.768], ["Nb", 0.9803, 0.1209, 0.6812]]}, "definitions": "The barrier for holes is the channel's valence edge less the insulator's, and that for electrons is the insulator's conduction edge less the channel's. By our own rule, the glass's valence edge passes over one filled level for every 20 anions, which in oxides usually puts it 0.2 to 0.7 eV under the highest, and with nitrogen can put it further. Its conduction edge passes over up to as many empty levels that are spread over fewer than ten atoms.", "run_times": ["r²SCAN and HSE06 on the channel's crystal (8 atoms): 8 s on 16 vCPUs (Intel Xeon).", "melt, quench and vibrations of the glass with PET-MAD, 6 runs (96 atoms): 883 to 2,058 s each on 4 vCPUs (AMD EPYC, Intel Xeon).", "r²SCAN relaxation of the glass in the DFT code, 6 runs (96 atoms): 120 to 1,867 s each on 16 vCPUs (AMD EPYC, Intel Xeon).", "levels of the glass in the DFT code, once with HSE06 and twice with dielectric-dependent PBE0, 6 runs (96 atoms): 196 to 707 s each on 16 vCPUs (AMD EPYC, Intel Xeon).", "melt and quench of the insulator on the channel with PET-MAD, 10 runs (270 atoms): 675 to 1,665 s each on 16 vCPUs (AMD EPYC, Intel Xeon).", "r²SCAN relaxation of the stack in the DFT code, 10 runs (366 atoms): 184 to 508 s each on 16 vCPUs (AMD EPYC, Intel Xeon)."]}